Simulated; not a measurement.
{"formula": "SrMg6Au4", "space_group": "P-6m2", "property": "electric field gradients and quadrupole couplings", "method": {"name": "r²SCAN", "program": "dft", "known_error": "In our tests on 74 crystals, 83 quadrupole couplings of various elements lay typically 10% from the measured ones, and within 25% four times in five, though small ones can be far off."}, "notes": ["Spin–orbit coupling is left out, which can move the gradients at and beside Au. In our tests it moved some heavy elements' by next to nothing, and Bi's in Bi₂Se₃ by over half."], "caution": "Some of these results are doubtful; see the notes after them.", "structure": {"cell": {"a": 7.89, "c": 4.3}, "sites": [["Sr", "1a", 0, 0, 0], ["Mg", "3j", 0.5343, 0.4657, 0], ["Mg", "3k", 0.2021, 0.7979, 0.5], ["Au", "1c", "1/3", "2/3", 0], ["Au", "3k", 0.8013, 0.1987, 0.5]], "relaxed_in": "r²SCAN", "starting_structure": "a calculated one from the Alexandria database"}, "values": {"sites": null}, "ground_state": {"method": "r²SCAN", "program": "dft", "energy_above_hull_meV_per_atom": 5, "magnetic_order": "none"}, "notes_on_the_results": {"notes": ["The gradients are for atoms at rest. Vzz is the tensor's principal value of largest size, in 10²¹ V/m², and η its asymmetry. C_Q is the size of eQVzz/h, for ¹⁹⁷Au, which has spin 3/2 and Q = +547 mb (Stone, IAEA, INDC(NDS)-0833, 2021). A site's number counts its element's sites in the structure's order. None is given as a value, since a gradient at Au didn't settle.", "The gradient at Au1 didn't settle, since its Vzz of about −6.25 changes by 2.67 on a coarser mesh of k-points.", "At Au2, Vzz = −4.96 at right angles to c and η = 0.85, so ¹⁹⁷Au has C_Q = 65.6 MHz and its NQR line at 36.6 MHz. A coarser mesh of k-points changes it by 9%.", "By Löwdin's projections, Au2's d orbitals hold 9.81 electrons, and dxy + dx²−y² − (dxz + dyz)/2 − dz² is +0.01, with z along the axis of Vzz. These counts move charge from anions to cations, so they compare only between sites with like neighbours, and to about 0.03 electron. A positive imbalance makes Vzz more positive, but uneven p orbitals, which aren't counted, often outweigh it.", "Vzz at other sites: Sr −2.33, Mg1 +0.32, Mg2 +0.66.", "At another element's site that isn't called unsure, a coarser mesh of k-points may change the gradient by up to a quarter, or by 0.04 × 10²¹ V/m² where it is small."]}, "run_times": {"this_property": ["r²SCAN single point with electric field gradients, 2 runs (11 atoms, 800 eV cutoff): 84 s (588 k-points) and 99 s (960 k-points) on 4 vCPUs (AMD EPYC).", "r²SCAN single point (11 atoms, 588 k-points): 50 s on 4 vCPUs (AMD EPYC).", "Together these used 16 vCPU-minutes."]}}